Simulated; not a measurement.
{"formula": "NaLaGa4S8", "space_group": "Fddd", "property": "point defect", "of": {"defect": "Mg on Na's site"}, "method": {"name": "HSE06 supercell at one k-point, with the atoms held where r²SCAN left them after a search in PBEsol, and corrected for its size", "program": "VASP 6.6.1, with our DFT code for the band gap and the permittivities, and pydefect 0.10.1 for the correction"}, "notes": ["Charges from +1 to −1 were calculated, in a supercell of 56 atoms whose images lie 11.9 Å apart. There, at one mean-value k-point, away from Γ, VASP relaxed eleven defect structures with PBEsol, and then, with r²SCAN, the best at each charge that the defect held. A relaxation stops, often at its first step in the second functional, once it is predicted to gain under 4 meV more in the first or 8 meV in the second, and that gain is counted. One that runs out of steps may have up to 50 meV left. The size correction (after Kumagai and Oba) uses a static permittivity of 9.1 to 11.0 by axis.", "Only the nearest neighbours are listed, so longer bonds may be left out.", "The remaining notes are on the crystal's structure and ground state.", "The gap in r²SCAN is typically 20 to 30% too narrow, by our tests."], "caution": "Some of these results are doubtful; see the notes after them.", "structure": {"origin_choice": 2, "cell": {"a": 12.205, "b": 20.365, "c": 20.518}, "sites": [["Na", "16g", 0.125, 0.125, 0.3719], ["La", "8a", 0.125, 0.125, 0.125], ["La", "8b", 0.125, 0.125, 0.625], ["Ga", "32h", 0.0855, 0.3047, 0.2501], ["Ga", "32h", 0.1244, 0.2612, 0.7522], ["S", "32h", 0.0034, 0.3438, 0.4974], ["S", "32h", 0.0022, 0.0016, 0.0838], ["S", "32h", 0.0042, 0.0019, 0.5834], ["S", "32h", 0.0149, 0.0802, 0.751]], "relaxed_in": "r²SCAN", "starting_structure": "a calculated one from the Materials Project"}, "values": {"host_band_gap_eV": 3.22, "stable_charges": [1, 0], "transition_levels": [{"charges": "+1/0", "above_valence_band_eV": 3.13, "below_conduction_band_eV": 0.1, "kind": "shallow donor"}]}, "ground_state": {"method": "r²SCAN", "program": "our DFT code", "energy_above_hull_meV_per_atom": 0, "magnetic_order": "none"}, "notes_on_the_results": {"notes": ["VASP then ran HSE06 on three of the defect's structures and on the perfect cell, with the atoms held. Those are the states that were stable in r²SCAN or might become so, and the hybrid hasn't tested any other charge. The valence-band top is the perfect cell's highest level, moved by r²SCAN's step from its k-point to the true top, and the gap of 3.2 eV is HSE06's by our DFT code.", "As the Fermi level rises through the gap, the defect's charge goes from +1 to 0. (+1/0) is shallow: no deeper state of its electron was found, and a hydrogen-like model with a calculated band mass of 0.73 free-electron masses binds it by roughly 0.095 eV. No negative state was found to be stable in the gap.", "Counting from the valence-band top, the study from r²SCAN's energies, in the same gap, has (+1/0) shallow, about 0.095 eV from the conduction-band bottom by a hydrogen-like model.", "At a charge of +1, it has 5 S at 2.57 to 3.00 Å, where Na had 8 S at 3.06 to 3.16 Å (of which 3 S are now 3.32 to 3.70 Å away), and lies 0.7 Å off the site.", "Much of the conduction-band bottom lies on La, whose 4f levels r²SCAN misplaces, so the defect's levels are less sure than usual. At a charge of −1 the extra electrons spread widely from each of the search's usual starting structures that settled in PBEsol, whose conduction band lies too low. So four distorted starting structures were relaxed again at a k-point where that band lies 0.18 eV higher. The lowest structure that kept those electrons localised gave no such state back at the usual k-point, with its atoms held. A DX centre isn't ruled out.", "These further numbers aren't settled. Another state at a charge of 0 isn't counted, since some of the charge is in a band. If it is counted, then by HSE06's own states, at +1 and 0, (+1/0) lies 0.01 eV below the conduction-band bottom. The energy of so spread an electron depends on the cell. At its one k-point, the perfect crystal's lowest empty level lies 0.35 eV above the conduction-band bottom, and the electron gains up to 0.10 eV by exchange with itself.", "A shallow level's depth isn't the hybrid's own, since the model takes its mass and permittivity from the study in r²SCAN. HSE06 often makes so wide a gap too narrow, by a few tenths of an eV or, in the widest, by over 2 eV, so levels may lie further from one edge or both than is given, and one just inside the true gap may be missed."], "on_the_method": {"known_error": "Twenty donors' levels were 0.13 eV from measured ones on average, but the eight deeper than 0.1 eV were 0.3 off and the worst 1.2."}}, "run_times": {"this_property": ["Our DFT code, r²SCAN single point (56 atoms, 2×2×2 k-mesh): 27 s on 4 vCPUs (AMD EPYC).", "Our DFT code, HSE06 single point (56 atoms, 4 k-points): 2.7 min on 32 vCPUs (Intel Xeon).", "Our DFT code, r²SCAN single point with band energies (56 atoms, 3×3×3 k-mesh, bands at 4 k-points): 14 s on 16 vCPUs (AMD EPYC).", "Our DFT code, r²SCAN DFPT Γ-point phonons, permittivity and Born charges with their ground state (56 atoms, 16 k-points, further k-points of its own for the field's response): 8.1 min on 16 vCPUs (AMD EPYC).", "pydefect, finite-size charge corrections, 21 runs: 1 to 3 s each on 4 vCPUs (AMD EPYC), summing to 39 s.", "Its runs, timed or not, include those on the perfect crystal, and the semilocal search for the defect's structures."]}}